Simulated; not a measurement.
{"formula": "YNiBi", "space_group": "F-43m", "property": "Seebeck coefficient against doping and temperature", "of": {"carriers": "holes"}, "method": {"name": "Boltzmann equation at a constant relaxation time, on HSE06's bands with spin–orbit coupling, as our own script fitted them to its levels and r²SCAN's", "program": "The DFT code and BoltzTraP2 26.3.1", "known_error": "In our tests on 16 doped crystals with gaps under 1 eV in r²SCAN, it missed 66 measured coefficients by 20 μV/K in the median, and nine in ten by under 70."}, "notes": ["BoltzTraP2 interpolated the bands from 194 k-points that symmetry leaves distinct, and misses further points near the edges by about 1 meV.", "Each mass is that of one parabolic band with as many holes and the same conductivity or Seebeck coefficient. Those are of the holes alone, and count the undoped crystal's own among them.", "While one sign of carrier conducts, the coefficient depends on how the relaxation time changes with energy, and not on its length. The second set of values has scattering in proportion to the density of states, which in doped crystals missed measurements by more, nearly always falling short, and sometimes had the wrong sign.", "Doping only moves the Fermi level in the static crystal's bands, which is crude at 10²¹ per cm³. Phonon drag and polarons are left out, and whether the crystal can be so doped or so heated isn't calculated.", "The remaining notes are on the crystal's structure and ground state.", "The ground state's two gaps alone don't show whether spin–orbit coupling has inverted the bands.", "Without spin–orbit coupling, the gap in r²SCAN of a compound of Pb, Bi or Po can be far wider than the real one, as it is in PbTe and Bi₂Te₃."], "caution": "Some of these results are doubtful; see the notes after them.", "structure": {"cell": {"a": 6.449}, "sites": [["Y", "4a", 0, 0, 0], ["Ni", "4c", 0.25, 0.25, 0.25], ["Bi", "4b", 0.5, 0.5, 0.5]], "relaxed_in": "r²SCAN", "starting_structure": "a calculated one from the Materials Project"}, "values": {"net_doping_per_cm3": [1e+18, 1e+19, 1e+20, 1e+21], "seebeck_coefficient_microvolt_per_K": {"300 K": [190, 203, 68, null], "600 K": [11, 87, 120, null], "900 K": [-14, 12, 125, null]}, "seebeck_coefficient_with_scattering_by_density_of_states_microvolt_per_K": {"300 K": [279, 157, 41, null], "600 K": [166, 165, 78, null], "900 K": [122, 124, 100, null]}, "conductivity_over_relaxation_time_1e18_per_ohm_m_s": {"300 K": [0.18, 0.91, 8.3, null], "600 K": [1.8, 2.0, 8.0, null], "900 K": [5.0, 5.0, 8.6, null]}, "undoped_seebeck_coefficient_microvolt_per_K": {"300 K": 52, "600 K": 1, "900 K": -17}, "undoped_seebeck_coefficient_with_scattering_by_density_of_states_microvolt_per_K": {"300 K": 284, "600 K": 165, "900 K": 121}, "undoped_conductivity_over_relaxation_time_1e18_per_ohm_m_s": {"300 K": 0.14, "600 K": 1.7, "900 K": 5.0}, "undoped_carriers_of_each_sign_per_cm3": {"300 K": 1e+18, "600 K": 1.3e+19, "900 K": 3.8e+19}, "fermi_level_below_the_valence_band_top_eV": {"300 K": [-0.04, 0.02, 0.15, null], "600 K": [-0.02, 0.0, 0.13, null], "900 K": [0.0, 0.01, 0.12, null]}, "conductivity_mass_in_electron_masses": {"300 K": [0.31, 0.31, 0.34, null], "600 K": [0.33, 0.33, 0.35, null], "900 K": [0.36, 0.36, 0.38, null]}, "seebeck_mass_in_electron_masses": {"300 K": [0.47, 0.48, 0.5, null], "600 K": [0.5, 0.5, 0.51, null], "900 K": [0.51, 0.51, 0.52, null]}, "highest_power_factor_over_relaxation_time_1e10_W_per_m_K2_s": {"300 K": 4.6, "600 K": 12, "900 K": 20}, "doping_at_that_power_factor_per_cm3": {"300 K": 4e+19, "600 K": 1e+20, "900 K": 3e+20}, "seebeck_coefficient_at_that_power_factor_microvolt_per_K": {"300 K": 120, "600 K": 116, "900 K": 98}, "with_a_coefficient_of_at_least_100_microvolt_per_K": {"highest_power_factor_over_relaxation_time_1e10_W_per_m_K2_s": {"900 K": 20}, "doping_at_that_power_factor_per_cm3": {"900 K": 3e+20}, "seebeck_coefficient_at_that_power_factor_microvolt_per_K": {"900 K": 100}}, "gap_of_these_bands_eV": 0.17}, "ground_state": {"method": "r²SCAN", "program": "dft", "energy_above_hull_meV_per_atom": 0, "magnetic_order": "none"}, "notes_on_the_results": {"notes": ["The bands are r²SCAN's, corrected by a fit to HSE06's own levels at 58 k-points. Near the edges the fit misses a point that is left out of it by about 2 meV, on average.", "The bands have a gap of 0.17 eV, against a gap of 0.22 eV in r²SCAN with spin–orbit coupling.", "Within 0.3 eV of their top, the valence bands have maxima at Γ (one valley, shared by 2 bands).", "The undoped crystal's own electrons and holes change the coefficient by 10 μV/K or more up to 10¹⁸ per cm³ at 300 K, up to 10¹⁹ at 600 K and up to 10²⁰ at 900 K, and the second set's often at heavier doping and lower temperature too. Those values, of which some even have their sign reversed, hang on the gap, and on giving electrons and holes the same relaxation time.", "The undoped values hang on the gap, and the coefficient above all on the assumption that electrons and holes have the same relaxation time. At 900 K the two sets disagree even in its sign, so the bands alone don't settle it.", "A null Seebeck coefficient at one doping is where the Fermi level would lie over 0.5 eV beyond the gap, which wasn't calculated.", "The highest power factor is sought among the dopings of 10¹⁷ to 10²¹ per cm³ that give the coefficient the carriers' own sign, and leave the Fermi level within 0.5 eV of the gap. At 900 K its coefficient is under 100 μV/K in size, so the carriers' own conduction of heat would leave a poor thermoelectric."]}, "run_times": {"this_property": ["r²SCAN+SOC single point with band energies, 6 runs (3 atoms, 7×7×7 k-mesh): from 10 s (bands at 10 k-points) to 29 s (bands at 83 k-points) on 4 vCPUs (Intel Xeon), summing to 1.8 min.", "Gaussian-process model of a hybrid's correction to the bands, 3 runs: 1 to 3 s each on 4 vCPUs (AMD EPYC), summing to 6 s.", "HSE06+SOC single point with band energies, 2 runs (3 atoms, 5×5×5 k-mesh, light settings): 2.3 min (bands at 20 k-points) and 6.8 min (bands at 28 k-points) on 16 vCPUs (Intel Xeon).", "BoltzTraP2, band interpolation and Boltzmann transport (3 atoms, 10 bands, 194 irreducible k-points): 26 s on 4 vCPUs (AMD EPYC).", "BoltzTraP2, band interpolation and search for valleys (3 atoms, 10 bands, 194 irreducible k-points): 19 s on 4 vCPUs (AMD EPYC).", "Together these used 2.6 vCPU-hours."]}}